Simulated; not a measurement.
{"formula": "Ni8N", "space_group": "Fm-3m", "property": "surface energy and work function", "of": {"face": "(1 1 1)", "termination": "half a plane of N, with 4 Ni at 1.06 Å beneath it as cut"}, "method": {"name": "r²SCAN on a slab", "program": "dft", "known_error": "In our r²SCAN tests on four faces of Fe and Ni, work functions were 0.25 to 1.0 eV too low, and Fe's mean surface energy matched measurement; other magnets' are untested."}, "notes": ["The slab was started in the crystal's magnetic order, and no other was tried at the face.", "The surface stress is rough: in our test on one face of a metal, it went from 0.8 to 1.9 N/m with the mesh and the thickness.", "The moments are sizes, for each element's outermost atoms, however deep those lie. Each is within a sphere whose radius is about 0.4 of its atom's shortest bond, so a change in that bond at the face changes the value by that alone.", "The cut leaves half of one plane on each side, and a face that ends in a whole plane can have very different values.", "The cut breaks 54.2 Ni–Ni (2.53 to 2.60 Å) and 13.6 Ni–N (1.84 Å) bonds per nm², for the two new faces together.", "The slab is bare and stoichiometric. A learned potential (PET-OMat) chose its cut and starting positions, from which r²SCAN relaxed it. A reconstruction may have been missed, and no other thickness was tried.", "The remaining notes are on the crystal's structure and ground state.", "r²SCAN can give a metal moments that are too large, or that the real one lacks, and can choose the wrong order."], "structure": {"cell": {"a": 7.147}, "sites": [["Ni", "8c", 0.25, 0.25, 0.25], ["Ni", "24e", 0.2576, 0, 0], ["N", "4a", 0, 0, 0]], "relaxed_in": "r²SCAN", "starting_structure": "a guess, made by putting other elements into another crystal's structure, and relaxing or resizing it with learned potentials", "slab": {"atoms": 54, "thickness_A": 12.4, "surface_cell": {"a": 5.05, "b": 8.75, "gamma": 90.0}}}, "values": {"surface_energy_J_per_m2": 1.91, "work_function_eV": 5.16, "tensile_surface_stress_averaged_over_directions_N_per_m": 3.2, "outer_atoms_move_out_from_slab_middle_A": {"N": -0.18}, "moment_within_spheres_of_topmost_atoms_μB": {"Ni": {"least": 0.23, "greatest": 0.93}}, "their_moment_within_spheres_in_the_crystal_μB": {"Ni": {"least": 0.34, "greatest": 0.84}}}, "ground_state": {"method": "r²SCAN", "program": "dft", "energy_above_hull_meV_per_atom": 79, "magnetic_order": "ferromagnetic"}, "notes_on_the_results": {"notes": ["Another cut of this face gives 1.92 J/m², as the mean of its two sides.", "The remaining notes are on the crystal's structure and ground state.", "The crystal's relaxation began in space group I4/mmm with 9 atoms in the primitive cell, and ended within 0.03 Å of the higher symmetry of space group Fm-3m."]}, "run_times": {"this_property": ["The learned potential PET-OMat, first guess at the structure, which DFT may not use (9 atoms): 8 s on 4 vCPUs (AMD EPYC).", "The learned potential PET-OMat, screening and relaxations of candidate slabs, 3 runs (at most 96 atoms): from 38 s (1 face) to 2.2 min (7 faces) on 16 vCPUs (AMD EPYC), summing to 3.5 min.", "r²SCAN relaxation in a fixed cell, 5 runs (spin-polarised, cell with vacuum): from 46 s (27 atoms, 64 k-points, 4 steps) to 3.2 min (45 atoms, 48 k-points, 5 steps) on 16 vCPUs, summing to 8.9 min.", "r²SCAN single point, 6 runs (spin-polarised): from 42 s (27 atoms, 121 k-points, cell with vacuum) to 5.8 min (45 atoms, 88 k-points, cell with vacuum) on 16 vCPUs, summing to 22 min.", "r²SCAN single point, 3 runs (9 atoms, spin-polarised): from 2.6 min (2,299 k-points) to 10 min (2,288 k-points) on 4 vCPUs (Intel Xeon), summing to 18 min.", "Together these used 10 vCPU-hours.", "These runs were for 5 cuts of its faces together."]}}